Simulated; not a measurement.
{"formula": "ScTeI", "space_group": "Pmmn", "property": "spin–orbit splittings at the band edges", "method": {"name": "r²SCAN with spin–orbit coupling", "program": "dft", "known_error": "In our tests on 11 semiconductors with no atom heavier than tellurium, r²SCAN's split-off energies were typically 5% under the measured ones (in Carrier and Wei, arXiv:cond-mat/0403409), while its gaps are usually too narrow, and its spin splittings have had only one test against measurement (Sakano et al., arXiv:1205.3005)."}, "notes": ["The bands, and so the gap, were made self-consistent with spin–orbit coupling, with no atom moved.", "The crystal has an inversion, which with time reversal keeps every level twofold, so no band's spins are split.", "Coordinates of k are in the reciprocal axes of the conventional cell.", "The remaining notes are on the crystal's structure and ground state.", "With spin–orbit coupling a gap in r²SCAN+rVV10 is usually too narrow, so it needn't be nearer the real one than the gap without."], "caution": "Some of these results are doubtful; see the notes after them.", "values": {"r²SCAN_gap_without_the_coupling_eV": 0.97, "r²SCAN_gap_with_the_coupling_eV": 0.75, "valence_top_at": "Γ", "conduction_bottom_at": "near k = (0.49, 0, 0)", "valence_spin_splitting_meV": 0, "valence_spin_splitting_coefficient_α_eV_Å": 0, "conduction_spin_splitting_meV": 0, "conduction_spin_splitting_coefficient_α_eV_Å": 0}, "structure": {"origin_choice": 2, "cell": {"a": 4.083, "b": 5.824, "c": 8.488}, "sites": [["Sc", "2a", 0.25, 0.25, 0.1288], ["Te", "2b", 0.25, 0.75, 0.1158], ["I", "2b", 0.25, 0.75, 0.6305]], "relaxed_in": "r²SCAN+rVV10", "starting_structure": "a calculated one, made by putting other elements into a structure from the Materials Project or the Crystallography Open Database and relaxing it with the learned potential PET-OMat"}, "ground_state": {"method": "r²SCAN+rVV10", "program": "dft", "energy_above_hull_meV_per_atom": 5, "magnetic_order": "none"}, "notes_on_the_results": {"notes": ["Without the coupling, the valence edge at Γ has three levels within 427 meV. With it, the second pair of levels there lies 255 meV lower than the first, and the third 1.15 eV lower. The closest fit to one threefold level has a split-off energy of 975 meV. That doesn't count as a value, since levels so far apart may be unrelated, and fit by chance.", "Without the coupling, the conduction edge isn't a threefold level that lies clear of the other bands, so it gets no split-off energy.", "The remaining notes are on the crystal's structure and ground state.", "At its size, the gap in r²SCAN+rVV10 is typically 20 to 40% too narrow, by our tests, and can be under half the real one."]}, "run_times": {"this_property": ["r²SCAN single point, 2 runs (6 atoms): 5 s (48 k-points) and 14 s (210 k-points) on 4 vCPUs (Intel Xeon).", "r²SCAN single point with band energies, 2 runs (6 atoms, 108 k-points): 8 s (bands at 8 k-points) and 22 s (bands at 138 k-points) on 4 vCPUs (Intel Xeon).", "r²SCAN+SOC single point with band energies (6 atoms, 80 k-points, with a search for the band edges over many further k-points): 9 s on 16 vCPUs (Intel Xeon).", "Together these used 5.7 vCPU-minutes."]}}